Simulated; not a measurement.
{"film": "Co", "face": "Co(0001)", "precursor": "CoCl2", "co_reactants": ["CH3CH(CH3)OH"], "about": "A calculated cycle of thermal atomic layer deposition (ALD), in growth on one face of the film itself, so it says nothing of nucleation on another material. Its values are calculated, and use a measurement only where they say so. The precursor and the process may never have been tried, and volatility wasn't calculated. * marks an adsorbed species, (g) a gas and (s) a solid. Formulas show which atoms are joined, and no multiple bonds.", "caveat": "In rev-vdW-DF2's tests of this slab with Cl, CO and an adatom, a finer k-mesh than the energies' moved an energy of adsorption by up to 0.02 eV (1.2%), a wider cell (where the site was the same) by 0.01 eV (0.7%), and more held layers by 0.02 eV (0.9%), where the percentages are of those energies' mean size. r²SCAN+rVV10 makes the clean slab a stronger magnet than rev-vdW-DF2 does (1.80 μB an atom against 1.67), and can stand apart on it: counted from CH₄ and H₂, it puts a C atom 0.67 eV higher, against at most 0.13 on the pure metals without spin.", "series": ["Thermal ALD on Co(0001) with CH3CH(CH3)OH, in which the metal's precursor changes", "Thermal ALD on Co(0001) from CoCl2, in which the co-reactant changes", "Thermal ALD from CoCl2 and CH3CH(CH3)OH, in which the film or its face changes"], "conditions": "CoCl2 at 10 Pa for 2 s, then CH3CH(CH3)OH at 100 Pa for 10 s, each followed by 5 s in vacuum. Single CoCl2 units are in equilibrium with larger molecules, which are taken to land as such units with no barrier.", "method": {"slab": "The slab was cut from the crystal at rev-vdW-DF2's lattice (a = 2.478, c = 4.003 Å), and is 6.0 Å thick, with its lowest 50% of atoms held. It's a magnet in rev-vdW-DF2, with up to 1.7 μB on an atom, and the learned potentials that proposed its structures take no spin.", "dft": "Plane-wave PAW DFT in our DFT code. Each adsorbed fragment and each step was calculated alone on a slab about 11 to 14 Å wide. Learned potentials proposed poses and paths, and rev-vdW-DF2 gave the structures and the adsorbates' harmonic vibrations. r²SCAN+rVV10, optB88-vdW and RPBE are single points on those. optB88-vdW is close kin to rev-vdW-DF2, so their agreement shows little. RPBE has no dispersion, and can leave a molecule unbound on those structures, which acts as a false barrier to its landing, so its kinetics means little for bulky precursors.", "network": "The steps were listed by rule: the loss of each ligand, the scissions of small fragments, chosen transfers of H and of ligands, and the ways to volatile products. A step outside that list may be faster. A metal complex or silane that any of our cycles doses is taken only in the pose in which it lands, even where a step makes it on the face. Some have a form that is lower by 0.2 to about 2 eV, so such a step can be far too slow. A larger ligand breaks down only by the one or two routes that a rough search with the learned potential PET-MAD found easiest, and takes H in one order. That choice matters: for one Ru precursor, adding other cycles' carbon fragments cut the growth 7 to 600 times, and the precursor's own deposition thousands of times.", "rates": "Harmonic transition-state theory, on the adsorbates' own modes less a saddle's lowest, with those under 50 cm⁻¹ raised to that, and ideal gases with their full entropy. There's no tunnelling, and equivalent paths count once. Diffusion and a molecule's landing in its adsorbed state are assumed to have no barrier. An atom joins or leaves a solid, with no barrier, as a bare adatom. On a flat face a lone one usually lies well above the solid, so the last ligand may leave more easily at a real step or island. A metal atom can also do so with one of the face's O, as at a kink, and in a further run with one halogen. Either can give etching, which may or may not be real. Where DFT's layers of a compound film's own elements, or of Al or Zn, gather into islands, atoms also pass straight between those and the solids, which can speed etching as well as growth, though a step's values are a lone adatom's. Other atoms first have to leave theirs.", "simulation": "Our own mean-field rate equations, with 15 sites a nm² and nothing fitted to measurements, ran from the clean face for up to 100 cycles. Residues can go on building up for thousands, so even a growth that isn't marked as still changing may later fall, or stop. By-products never return, one with a metal, Si or B but no C or H leaves no faster than its vapour pressure in that functional allows (where it isn't also a reactant, and the calculated solids and 100 Pa of O2 can make it up; RPBE's is often many powers of ten above the others', and can give false etching), and the face keeps its structure. In a cycle, residues stay on top and block the face, and a solid that their chemical potentials favour is only noted. The precursor was also run by itself, on the steps that all its cycles on this face share, and once more with its metal's carbides, nitrides, oxides and phosphides free to grow and one atomic layer of the film within reach. Any carbon of its own can also become graphite, with no barrier, in a third such run, and in no other. In those three its own O, and its N except on a nitride, are crowded as its other fragments are. No other solid has a surface of its own, so the model can miss the growth of an oxide that ends a real window. The cycles ended sooner only where they repeated exactly, or were very slow to integrate. Any others are marked as still changing if their deposit varied by over 5% plus 0.005 atoms a nm² in the last 30, unless they swing. A swing's mean can depend on the time steps. Bare foreign adatoms that are under 1e-20 a site name no solid, unless the face also holds islands of them, or bare carbon chains.", "crowding": "A fragment's binding weakens as in DFT's layers of it, or of one with the same two or more atoms other than H, and steeply beyond the densest, which a small cell can make too sharp for a large ligand. Any other, and NH3, is raised by the layer's spreading pressure times its van der Waals footprint, and if it's volatile by at most its binding. Any attraction in DFT's layers is left out, unless single atoms gather into islands. A gas with a calculated vapour pressure counts as volatile above 1e-4 Pa, a sharp switch that can itself start or stop the growth. Only this cycle's own layers lend their curves, so another cycle on this face may crowd the same fragment differently. A molecule that may lie on top of the layer takes almost no room, so one that evaporates slowly can pile up past a layer. A metal complex's saddle is raised as its reactants are, and any other by the mean of its two sides. There are no hydrogen bonds between unlike species, so NH3 and H2O are hindered too much. In 5678 of our rev-vdW-DF2 calculations of a fragment or a saddle in a layer of another, made after this rule was chosen, the mean rise was 0.52 eV, and 0.80 eV by this rule, whose mean error was 0.50 eV (77% of the rises' mean size). 40% of those layers were of O, CO, Cl or F, and 75% on pure metals. A full layer can jam, since a step's products need their whole size in it, which can give a false lack of growth. Growth can be very sensitive to those sizes: making one residue 7% smaller cut one cycle's a hundredfold, and giving fragments that differ only in H their own sizes, in place of one, moved some onsets by over 200 K, in several functionals alike. The model also assumes that H crowds only H, that bare metal atoms crowd only each other, that a co-reactant's own O, N, halogen, Si, B, Al or Zn species crowd only each other (but for O beside a halide or oxide precursor), and that all the rest crowd each other. In DFT's layers those groups do crowd each other. The assumption stands in for a real layer's defects and for reactions on top of it, so the groups' amounts can add up to more than a real face holds. One further run has a single group. Where a layer was calculated in two cells, and its lone fragment binds more strongly in the wider one than in the narrower, that gain is left out, as is any smaller repulsion."}, "checks_against_measurements": ["This model missed our pass mark against published processes (70% of each outcome right, and temperatures within 50 K, better than guessing their median and 75% in order). So did an earlier version, whose cases guided its changes. It ran at its own doses, on flat faces, and is fitted to no case, but wasn't built blind to any. Growth counted, self-limited or not, at any temperature that the paper tried, unless one foreign solid stayed favoured. The figures are rev-vdW-DF2's. Its new cases are too few for a pass. Of 6 processes that grew the metal, it grew it in 3, but all of those are just old cases with one more dose. In 6 that grew an oxide or a nitride, it grew no metal, but nothing else either. For 7 precursors, its temperatures of decomposition were a mean 219 K from the published ones (42% of the absolute temperature; +162 K with its sign), or 120 K (23%; +40 K) if their carbon can become graphite, against 85 K for guessing their median. Many of the published ones are only upper bounds, and one is disputed. On the old cases, which are no test of the changes, it grew the metal in 19 of the 24 that did (RPBE in 4, and rev-vdW-DF2 in 2 if every adsorbate crowds every other), and wrongly in 3 of the 11 that didn't. It was off by 78 K (16%; +58 K) in 18 lowest reported temperatures of growth, against 47 K for guessing, and by 267 K (50%; +255 K) in 8 of decomposition, or 126 K (24%; +37 K) with graphite, against 86 K. Temperatures outside 50 to 650 °C count as those ends, and without graphite 9 of the 15 precursors didn't decompose below 650 °C. Most of the processes that grew the metal burn the ligands of Ru, Rh or Ir, and none confirms the model's growth from a chloride, or of a silicide or an aluminide.", "The model also missed our pass mark on published processes for Co, Cu, Ni, Pt, W and four nitrides, with no silicide or aluminide among them. They were listed beforehand, but the model was then changed after runs on closely related cycles, and a few weren't calculated. In rev-vdW-DF2 it grew the metal in 13 of 15 that did (7 if every adsorbate crowds every other, and 4 in RPBE), though two of those were only a Cu precursor's own decomposition. The count stayed at 13 until more of nitrogen's steps were added, which made it 14, but that came after these results had been seen, so the gain is no test. It grew the metal in just 2 of 12 more that had been set aside as poorer tests. It grew a conducting nitride in 2 of 10 that did, and only from 450 °C. Of 28 that gave an oxide, another nitride or nothing, it wrongly grew the conductor in 11 (4 with that crowding), and nothing in 14. With O₂ or O₃ as the only co-reactant, all 12 processes of Co, Cu, Ni and W really gave oxides, but it gave the metal in 7. It was off by a mean 122 K (23% of the absolute temperature; +89 K with its sign) in 11 lowest reported temperatures of growth, most of all on the nitrides, against 79 K for guessing their median. In 11 temperatures of decomposition, many only bounds and none on Cu or Ni, it was off by 264 K (51%; +264 K), or 135 K (26%; +84 K) with graphite, against 66 K. Those figures count as 650 °C the 2 that didn't grow below that, and the 7 that didn't decompose (1 with graphite).", "Against the tabulated enthalpies of 26 whole reactions of 12 precursors (halides, carbonyls and RuO₄), for each molecule of precursor, the mean absolute error was 1.57 eV (47% of the mean size) in rev-vdW-DF2, 1.59 (47%) in r²SCAN+rVV10, 1.94 (57%) in optB88-vdW and 1.76 (52%) in RPBE. Every one was too far uphill in every method, so the methods' spread doesn't show this error. VASP repeated three of them in all but RPBE, and was a further 0.05 to 0.36 eV uphill (2% to 13% of the error). In rev-vdW-DF2, 93 differences between them of over 0.3 eV (5.1 on average) were 15% off, and 95% had the right sign. So rev-vdW-DF2 missed our pass mark (0.5 eV and 15%). For 3 that burn two precursors' ligands, the mean absolute error was 5.53 eV (8.9% of the mean size) in rev-vdW-DF2, 4.46 (7.1%) in r²SCAN+rVV10, 5.67 (9.1%) in optB88-vdW and 4.88 (7.8%) in RPBE. So rev-vdW-DF2 missed our pass mark (the same).", "Against 15 barriers of small molecules on Ru, Rh, Ir and NiAl, derived from measurements (three are those of functionals that match molecular beams, one of them RPBE), the mean absolute error was 0.41 eV (46% of the mean size) in rev-vdW-DF2, 0.50 (55%) in r²SCAN+rVV10, 0.35 (39%) in optB88-vdW and 0.16 (18%) in RPBE. On average rev-vdW-DF2 put the 7 from the gas 0.56 eV (77%) too low, the 5 splittings on the surface 0.29 eV (31%) too low and the 3 recombinations 0.28 eV (22%) too high. In rev-vdW-DF2, 29 differences between them of over 0.2 eV (0.87 on average) were 58% off, and 86% had the right sign. So rev-vdW-DF2 missed our pass mark (0.2 eV and 25%, with differences under 50% off and 85% right in sign). RPBE met it. Trends between faces are barely tested. No measured case had a halogen, a precursor or a large ligand, or was on Mo or a silicide.", "Against 9 binding energies of H, O and small molecules on Ru, Rh and Ir, derived from measurements, the mean absolute error was 0.33 eV (29% of the mean size) in rev-vdW-DF2, 0.49 (43%) in r²SCAN+rVV10, 0.33 (29%) in optB88-vdW and 0.29 (25%) in RPBE. In rev-vdW-DF2, all of them were too strong. RPBE's error is mostly that of NH₃ and two alkanes, which it binds too weakly or not at all. In rev-vdW-DF2, 7 differences between them of over 0.2 eV (0.61 on average) were 25% off, and 100% had the right sign. So rev-vdW-DF2 missed our pass mark (0.2 eV and 25%, with differences under 50% off and 85% right in sign). Trends between faces are barely tested. No measured case had a halogen, a precursor or a large ligand, or was on Mo or a compound."], "this_network": {"fragments": 54, "steps": {"with a saddle": 72, "with no saddle on their lowest proposed path": 3, "with an estimated top": 3, "dropped, since a fragment of theirs falls apart by itself": 2}, "layers": 11}, "how_steps_are_given": "Each functional's list is the reaction energy and the barrier (electronic, in eV), and log10 of the rate constant per second at 200, 300 and 400 °C. All are for the bare face, and count from reactants that lie apart, so crowding changes them. A rate is the constant times each reactant's coverage, and a landing's is for one site at its dose's pressure. The bonds and the prefactor are rev-vdW-DF2's, and the prefactor goes with the electronic barrier at 300 °C. The lists of fastest steps rank only scissions, chosen transfers and desorption, and not additions or most other reverse steps, which may be faster.", "cycle": {"simulation": "rev-vdW-DF2's at 300 °C", "outcome": "unlimited growth", "its last cycle's balance for each Co atom, to two figures, without traces but with side reactions, which an endless supply of gas can make huge": "0.51 [CoCl2]2(g) → Co(s) + Cl2(g)", "doubt": "For its gases to leave at 300 °C, the model's crowding has to weaken their binding: Cl2's by at least 2.8 eV. On a real face they may stay, or react in another way.", "route": "One closed route along that cycle's net flows, for one unit of Co. Others run beside it, so its net reaction needn't be the balance. By rev-vdW-DF2's free energies, about 1e-4 Pa of each by-product would stop it, and the model lets none build up. On balance this route takes up no CH3CH(CH3)OH.", "net": {"reaction": "1/2 [CoCl2]2(g) → Co(s) + Cl2(g)", "electronic energy, and free energy at 200, 300 and 400 °C with each gas at 1 bar, in eV": {"rev-vdW-DF2": [1.0, 0.86, 0.83, 0.81], "r²SCAN+rVV10": [1.73, 1.59, 1.56, 1.54], "optB88-vdW": [1.14, 0.99, 0.97, 0.94], "RPBE": [1.41, 1.27, 1.24, 1.22]}, "agreement": "The functionals agree on the sign at 300 °C, where they differ by up to 0.73 eV, or 63% of its mean size.", "by_other_methods": {"about": "Enthalpy at 298 K, partly from measurement. The gases and the solid's free atoms are in each method, in Gaussians, with rev-vdW-DF2's vibrations. The atoms condense by their elements' measured enthalpies of sublimation (CRC Handbook, 2000), and a compound forms from its elements in rev-vdW-DF2. It has no spin–orbit coupling, whose lowering of a heavy atom would put deposition further downhill. No rate or simulation uses it. Against the tabulated enthalpies of 12 reductions of gaseous halides and oxides by H₂, the mean absolute error was 0.46 eV (20% of the mean size) in ωB97M-V, 0.55 (23%) in ωB97M(2) and 0.35 (15%) in CCSD(T). So ωB97M-V missed our pass mark (0.5 eV and 15%). On the 26 reactions by which the slabs' methods were checked, the mean absolute error was 0.72 eV (21% of the mean size) in ωB97M-V, 0.85 (25%) in ωB97M(2) and 0.32 (9.4%) in CCSD(T). On the 3 that burn ligands, the mean absolute error was 1.68 eV (2.7% of the mean size) in ωB97M-V, 1.68 (2.7%) in ωB97M(2) and 0.32 (2.1%) in CCSD(T) (on the 1 that gave a value). No scored case had Rh or Ir. The double hybrid ωB97M(2) can break down on Ni and Co complexes: it gives 4.0 eV for Ni(CO)4 → Ni + 4 CO, over twice CCSD(T)'s 1.9. No scored case had Co.", "enthalpy_at_25_°C_eV": {"ωB97M-V": 1.66, "ωB97M(2)": 1.85}}}, "doses": [{"dose": "CoCl2", "sum": "1/2 [CoCl2]2(g) → Co(s) + Cl2(g)", "steps": [{"step": "[CoCl2]2(g) → 2 CoCl2*", "times": "1/2", "rev-vdW-DF2": [-5.22, 0.0, 3.7, 3.6, 3.3], "r²SCAN+rVV10": [-4.8, 0.0, 3.7, 3.5, 2.7], "optB88-vdW": [-5.14, 0.0, 3.7, 3.6, 3.1], "RPBE": [-2.94, 0.0, 3.1, 1.4, 0.1]}, {"step": "CoCl2* → CoCl* + Cl*, with no saddle by assumption", "note": "Many starts of CoCl2* fell apart as they relaxed on the learned potential PET-MAD, so the simulation lets it split and rejoin with no saddle, beside any path that has one. DFT didn't test that.", "reaction_energy_eV": {"rev-vdW-DF2": 0.04, "r²SCAN+rVV10": -0.18, "optB88-vdW": 0.05, "RPBE": -0.19}}, {"step": "CoCl* → Co* + Cl*", "rev-vdW-DF2": [-0.14, 0.14, 10.5, 10.8, 11.0], "r²SCAN+rVV10": [-0.17, 0.06, 11.4, 11.5, 11.6], "optB88-vdW": [-0.09, 0.18, 10.1, 10.4, 10.6], "RPBE": [0.21, 0.5, 6.7, 7.6, 8.3], "bonds_at_the_saddle": "Co–Cl 3.10 Å", "log10_prefactor": 12.0}, {"step": "2 Cl* → Cl2(g)", "note": "No minimum was found for Cl2*, whose pieces stand for it.", "rev-vdW-DF2": [4.75, 4.75, -34.1, -25.4, -19.3], "r²SCAN+rVV10": [5.43, 5.43, -41.4, -31.4, -24.5], "optB88-vdW": [4.73, 4.73, -33.9, -25.2, -19.2], "RPBE": [3.79, 3.79, -23.9, -17.0, -12.2], "log10_prefactor": 16.3}, {"step": "Co* → Co(s)", "reaction_energy_eV": {"rev-vdW-DF2": -1.03, "r²SCAN+rVV10": -0.95, "optB88-vdW": -0.98, "RPBE": -0.94}}]}]}, "competing_reactions": {"fastest_steps_of_each_reactant_and_ligand": {"CoCl2*": [{"step": "CoCl2* → CoCl* + Cl*, with no saddle by assumption", "values": "as above"}, {"step": "CoCl2* → CoCl* + Cl*", "rev-vdW-DF2": [0.04, 0.23, 10.1, 10.5, 10.9], "r²SCAN+rVV10": [-0.18, 0.1, 11.5, 11.7, 11.8], "optB88-vdW": [0.05, 0.25, 9.9, 10.4, 10.7], "RPBE": [-0.19, 0.29, 9.6, 10.1, 10.5], "bonds_at_the_saddle": "Co–Cl 2.83 Å", "log10_prefactor": 12.6}, {"step": "CoCl2* → CoCl2(g)", "rev-vdW-DF2": [3.39, 3.39, -18.4, -12.3, -8.0], "r²SCAN+rVV10": [3.11, 3.11, -15.4, -9.8, -5.9], "optB88-vdW": [3.31, 3.31, -17.6, -11.6, -7.4], "RPBE": [1.99, 1.99, -3.5, 0.0, 2.5], "log10_prefactor": 17.5}], "CH3CH(CH3)OH*": [{"step": "CH3CH(CH3)OH* → CH3CH(CH3)OH(g)", "rev-vdW-DF2": [0.7, 0.7, 9.6, 10.7, 11.5], "r²SCAN+rVV10": [0.85, 0.85, 8.1, 9.5, 10.4], "optB88-vdW": [0.78, 0.78, 8.8, 10.1, 10.9], "RPBE": [-0.08, 0.0, 13.0, 13.1, 13.1], "log10_prefactor": 16.9}, {"step": "CH3CH(CH3)OH* → CH3CH(CH3)O* + H*", "rev-vdW-DF2": [-0.89, 0.73, 6.9, 8.0, 8.7], "r²SCAN+rVV10": [-1.15, 0.71, 7.1, 8.1, 8.9], "optB88-vdW": [-0.87, 0.78, 6.4, 7.6, 8.4], "RPBE": [-0.53, 0.96, 4.5, 6.0, 7.0], "bonds_at_the_saddle": "O–H 1.26 Å", "log10_prefactor": 14.4}, {"step": "CH3CH(CH3)OH* → CH3CH(CH2)OH* + H*", "rev-vdW-DF2": [0.11, 0.86, 4.4, 5.7, 6.7], "r²SCAN+rVV10": [0.01, 0.95, 3.4, 4.9, 6.0], "optB88-vdW": [0.23, 0.96, 3.3, 4.8, 5.9], "RPBE": [0.54, 1.17, 1.0, 3.0, 4.3], "bonds_at_the_saddle": "C–H 1.54 Å", "log10_prefactor": 13.2}]}, "the_precursor_alone": {"about": "One dose and purge of the precursor on the clean face at 400 °C, in rev-vdW-DF2's simulation.", "gases_given_off_less_taken_up_per_nm2": {"CoCl2(g)": -11, "Cl2(g)": 9.1, "[CoCl2]2(g)": -1.3}, "left_on_each_nm2": {"Cl*": 8.2}, "doubt": "For its gases to leave at 400 °C, the model's crowding has to weaken their binding: Cl2's by at least 2.4 eV. On a real face they may stay, or react in another way.", "one_of_its_routes": "CoCl2(g) → Co(s) + Cl2(g)", "steps": [{"step": "CoCl2(g) → CoCl2*", "rev-vdW-DF2": [-3.39, 0.0, 1.3, 2.7, 3.5], "r²SCAN+rVV10": [-3.11, 0.0, 2.1, 3.2, 3.7], "optB88-vdW": [-3.31, 0.0, 1.7, 3.0, 3.6], "RPBE": [-1.99, 0.0, 3.7, 3.8, 3.8]}, {"step": "CoCl2* → CoCl* + Cl*, with no saddle by assumption", "values": "as above"}, {"step": "CoCl* → Co* + Cl*", "values": "as above"}, {"step": "2 Cl* → Cl2(g)", "values": "as above"}, {"step": "Co* → Co(s)", "values": "as above"}]}, "by_thermodynamics": {"about": "Each reactant's most favourable overall reaction by itself or with the film, whatever its rate, among the calculated solids and this network's gases, by rev-vdW-DF2's free energy at 300 °C.", "CoCl2": {"reaction": "[CoCl2]2(g) → 2 CoCl2(s)", "electronic energy, and free energy at 200, 300 and 400 °C with each gas at 1 bar, in eV": {"rev-vdW-DF2": [-2.24, -1.0, -0.76, -0.52], "r²SCAN+rVV10": [-3.19, -1.95, -1.71, -1.47], "optB88-vdW": [-2.57, -1.34, -1.09, -0.85], "RPBE": [-0.48, 0.75, 1.0, 1.24]}, "agreement": "The functionals disagree on the sign at 300 °C, where they differ by up to 2.71 eV, or 238% of its mean size."}, "CH3CH(CH3)OH": {"reaction": "CH3CH(CH3)OH(g) → 1/2 C(s) + 1/2 CO2(g) + 2 CH4(g)", "electronic energy, and free energy at 200, 300 and 400 °C with each gas at 1 bar, in eV": {"rev-vdW-DF2": [-0.65, -1.7, -1.89, -2.07], "r²SCAN+rVV10": [-0.63, -1.68, -1.87, -2.05], "optB88-vdW": [-0.7, -1.75, -1.94, -2.12], "RPBE": [-0.94, -1.99, -2.18, -2.36]}, "agreement": "The functionals agree on the sign at 300 °C, where they differ by up to 0.31 eV, or 16% of its mean size."}}, "decomposition_in_the_gas": {"method": "Single points in Gaussian bases in our DFT code, on PBE0-D3(BJ) structures, for the single steps that a search with the learned potential OrbMol-v2 found likeliest. Saddles have transition-state theory's rates, and bonds that break without one a ceiling, from rejoining at every collision. The rates are for 10 Pa of the vapour in 100 Pa of N2, and are forward ones alone, so less is lost where the products rejoin. Surfaces, chains and routes of several steps aren't counted, and can be far faster. Against 5 measured rates of silanes' and aluminium alkyls' eliminations at high pressure, the rates were off by a mean factor of 18.1 in ωB97M-V, 19.8 in PBE0-D3(BJ) and 86.0 in r²SCAN-D4. As free-energy barriers, in ωB97M-V, 8 differences between them of over 0.2 eV (0.68 on average) were 29% off, and 100% had the right sign. So ωB97M-V missed our pass mark (tenfold, with differences under 50% off and 85% right in sign). No transition metal's rate was checked, nor the slowing at low pressure. These rates aren't in the simulation.", "CoCl2": {"fastest_at_400_°C": "CoCl2 → CoCl + Cl", "doubts": ["The splitting of Co2Cl4 isn't counted as decomposition. In ωB97M-V, under 0.1% of the formula units in 10 Pa are single CoCl2 at 100 °C, and 99.2% at 400 °C. The total lacks their reactions with each other, and the oligomers' own channels."], "log10 of a ceiling on the calculated channels' forward rate per second at 200, 300 and 400 °C": {"ωB97M-V": [-34.8, -26.1, -20.5], "PBE0-D3(BJ)": [-35.9, -26.8, -21.1], "r²SCAN-D4": [-36.8, -27.6, -21.7], "ωB97M(2)": [-34.3, -25.6, -20.1], "CCSD(T)": [-36.7, -27.6, -21.9]}}, "CH3CH(CH3)OH": {"fastest_at_400_°C": "CH3CH(CH3)OH → CH3CHCH2 + H2O", "log10 of the calculated channels' forward rate per second at 200, 300 and 400 °C": {"ωB97M-V": [-16.1, -10.9, -7.3], "PBE0-D3(BJ)": [-15.7, -10.5, -6.9], "r²SCAN-D4": [-14.0, -9.2, -5.6], "ωB97M(2)": [-16.6, -11.3, -7.6], "CCSD(T)": [-16.9, -11.6, -7.8]}}}}, "simulated_growth": {"about": "Simulated every 25 °C. Growth is the metal's atoms a nm² in the last cycle, and counts from 0.15. It's unlimited, as in chemical vapour deposition, if it's over 30 or if a dose of the precursor by itself still deposits over a quarter as much after 200 to 1,900 s of it, on the shared steps, which lack any traps or routes that this cycle's add. That deposit may then still be changing, by tenfold or more. What one reactant deposits otherwise is named at about that share, and etching is a net loss of the metal. Such rates assume an endless supply of gas. Self-limited growth needn't be saturated, since the cycle may clear the residues that stop a reactant by itself. A window is where growth is self-limited, the metal's share of the deposit is within 9 at.% of the film's, the precursor doesn't go on depositing with its residues, and no foreign solid is named. One is named only if it's favoured at the end of every dose (in unlimited growth, of the precursor's), among the elements and the incomplete set of compounds, nearly all binary, that were calculated. The face also has to hold over one atom a nm² of each of its foreign elements, even if only in whole ligands, so a solid may be favoured within a window too. Of several, the one that gains most for each of its atoms is named, though another may be more stable. All four functionals put every checked deposition from a halide, a carbonyl or RuO4 too far uphill, by about half of its enthalpy's mean size, so a lack of growth, or etching, may be false even where they agree.", "doubt": "For this halide the functionals may err downhill. rev-vdW-DF2's enthalpy of 1/2 [CoCl2]2(g) → Co(s) + Cl2(g) at 25 °C is 0.99 eV, 40% under ωB97M-V's 1.66 (which uses the metal's measured sublimation), and optB88-vdW's is near it. So their growth, above all by the precursor alone, may be false or begin too cold. With no Hubbard U, rev-vdW-DF2 forms CoO from its elements with a static energy of -1.58 eV, 32% less in size than r²SCAN+rVV10's -2.33, so it may miss an oxide. In rev-vdW-DF2 CoCl2's dose is over 10,000 times its vapour pressure at 50 to 225 °C, so it would probably just condense there. The model doesn't let it, so any growth there may be false.", "rev-vdW-DF2": {"outcomes": {"50 to 100 °C": "no growth of Co", "125 to 200 °C": "no growth of Co, with solid CoCl2 favoured", "225 to 275 °C": "no growth of Co", "300 to 550 °C": "unlimited growth", "575 to 650 °C": "unlimited growth, with solid C favoured"}, "°C": [100, 150, 200, 250, 300, 350, 400], "Co in a cycle": [0, 0, 0, 0.035, 0.23, 1.8, 9.1], "Co from the precursor alone": [0, 0, 0, 0.024, 0.23, 1.8, 9.1], "at_275_°C_where_the_cycles_give_no_growth": {"left_on_each_nm2": {"Cl*": 8.7}, "most_limiting_step": "2 Cl* → Cl2(g), in the dose and purge of CoCl2. Its barrier on the bare face is 4.75 eV. Made ten times faster both ways, it raises the growth a few cycles later from 0.083 to 0.27, the most of 3 tried that pile up no residue. Over the last 20 of 200 more cycles the mean growth is 0.27 with that haste, and 0.083 without."}}, "r²SCAN+rVV10": {"outcomes": {"50 to 225 °C": "no growth of Co, with solid CoCl2 favoured", "250 to 575 °C": "no growth of Co", "600 to 650 °C": "no growth of Co, with solid C favoured"}, "°C": [100, 150, 200, 250, 300, 350, 400], "Co in a cycle": [0, 0, 0, 0, 0, 0, 0], "Co from the precursor alone": [0, 0, 0, 0, 0, 0, 0], "at_400_°C_where_the_cycles_give_no_growth": {"left_on_each_nm2": {"Cl*": 8.2}, "most_limiting_step": "Cl* + H* → HCl*, in the dose and purge of CH3CH(CH3)OH. Its barrier on the bare face is 2.21 eV. Made ten times faster both ways, it raises the growth a few cycles later from 7.3e-05 to 0.00039, the most of 15 tried that pile up no residue. Over the last 20 of 200 more cycles the mean growth is 0.00039 with that haste, and 7.3e-05 without."}}, "optB88-vdW": {"outcomes": {"50 to 250 °C": "no growth of Co, with solid CoCl2 favoured", "275 to 325 °C": "no growth of Co", "350 to 525 °C": "unlimited growth", "550 to 650 °C": "unlimited growth, with solid C favoured"}, "°C": [100, 150, 200, 250, 300, 350, 400], "Co in a cycle": [0, 0, 0, 0.0074, 0.057, 0.33, 1.0], "Co from the precursor alone": [0, 0, 0, 0.0066, 0.057, 0.33, 1.0], "at_325_°C_where_the_cycles_give_no_growth": {"left_on_each_nm2": {"Cl*": 8.2}, "most_limiting_step": "2 Cl* → Cl2(g), in the dose and purge of CoCl2. Its barrier on the bare face is 4.73 eV. Made ten times faster both ways, it raises the growth a few cycles later from 0.15 to 0.96, the most of 2 tried that pile up no residue. Over the last 20 of 200 more cycles the mean growth is 0.96 with that haste, and 0.15 without."}}, "RPBE": {"outcomes": {"50 to 650 °C": "no growth of Co"}, "°C": [100, 150, 200, 250, 300, 350, 400], "Co in a cycle": [0, 0, 0, 0, 0, 0, 0], "Co from the precursor alone": [0, 0, 0, 0, 0, 0, 0], "at_400_°C_where_the_cycles_give_no_growth": {"left_on_each_nm2": {"Cl*": 4.0}, "most_limiting_step": "2 Cl* → Cl2(g), in the dose and purge of CoCl2. Its barrier on the bare face is 3.79 eV. Made ten times faster both ways, it raises the growth a few cycles later from 0.00036 to 0.0032, the most of 9 tried that pile up no residue. Over the last 20 of 200 more cycles the mean growth is 0.0032 with that haste, and 0.00036 without."}}, "rev-vdW-DF2, if every adsorbate crowds every other": {"50 to 100 °C": "no growth of Co", "125 to 200 °C": "no growth of Co, with solid CoCl2 favoured", "225 to 275 °C": "no growth of Co", "300 to 600 °C": "unlimited growth", "625 to 650 °C": "unlimited growth, with solid C favoured"}, "rev-vdW-DF2, if a metal atom can join or leave the film with one halogen, as at a kink": {"50 to 175 °C": "no growth of Co, with solid CoCl2 favoured", "200 to 250 °C": "no growth of Co", "275 °C": "unlimited growth, with solid CoCl2 favoured", "300 to 550 °C": "unlimited growth", "575 to 650 °C": "unlimited growth, with solid C favoured"}}, "one_simulated_cycle": {"about": "Cycle 3 of rev-vdW-DF2's simulation at 300 °C, on each nm². Only the largest amounts are given.", "doses": [{"dose": "CoCl2", "gases_given_off_less_taken_up": {"Cl2(g)": 0.23, "[CoCl2]2(g)": -0.12, "CoCl2(g)": -0.064}, "left_after_its_purge": {"Cl*": 8.7}}, {"dose": "CH3CH(CH3)OH", "gases_given_off_less_taken_up": {"CoCl2(g)": 0.067}, "left_after_its_purge": {"Cl*": 8.5}}]}, "simulated_window_up_to_400_°C": {"rev-vdW-DF2": "none", "r²SCAN+rVV10": "none", "optB88-vdW": "none", "RPBE": "none", "agreement": "No functional has one.", "rev-vdW-DF2, if every adsorbate crowds every other": "none", "rev-vdW-DF2, if a metal atom can join or leave the film with one halogen, as at a kink": "none"}}